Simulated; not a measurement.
{"formula": "AgZr(BO3)2", "space_group": "C2/c", "property": "Bader charges", "method": {"name": "r²SCAN, with Bader's analysis of the density", "program": "our DFT code", "known_error": "In our tests on over 100 crystals, our DFT code's and VASP's mean charges of an element differed by 0.01 e in the median, and by about 0.3 e at most, in perchlorates, where our DFT code's match a calculation with all the electrons."}, "notes": ["Sites are numbered by element in the order of the structure's list, and are given only where an element's atoms differ by 0.05 e or more.", "A Bader charge is not an oxidation state: in a salt it's usually smaller, and in an alloy it also counts how the atoms share the space.", "Our own script averages the atoms' charges, and gives any maximum of the density on a bond between two like atoms of a non-metal or metalloid to those atoms.", "The remaining notes are on the crystal's structure and ground state.", "r²SCAN can choose the wrong magnetic order, or give one to a crystal that really has none."], "caution": "The crystal's structure or ground state is in some doubt; see the notes after the results.", "structure": {"cell": {"a": 7.271, "b": 9.867, "c": 6.544, "beta": 109.5}, "sites": [["Ag", "4e", 0, 0.0907, 0.25], ["Zr", "4e", 0, 0.5671, 0.25], ["B", "8f", 0.2429, 0.3398, 0.2551], ["O", "8f", 0.0884, 0.3972, 0.0919], ["O", "8f", 0.1759, 0.0673, 0.5843], ["O", "8f", 0.2091, 0.2919, 0.7543]], "relaxed_in": "r²SCAN", "starting_structure": "a calculated one from the Alexandria database"}, "values": {"mean_charges_e": {"Ag": 1.06, "Zr": 2.76, "B": 2.42, "O": -1.44}, "charges_of_unlike_sites_e": {"O1": -1.48, "O2": -1.37, "O3": -1.47}, "mean_basin_volumes_Å3": {"Ag": 16.1, "Zr": 9.8, "B": 1.6, "O": 13.6}}, "ground_state": {"method": "r²SCAN", "program": "our DFT code", "energy_above_hull_meV_per_atom": 94, "magnetic_order": "antiferromagnetic"}, "notes_on_the_results": {"notes": ["The remaining notes are on the crystal's structure and ground state.", "Without a U, the gap in r²SCAN of a compound with moments on an open d shell can be several times too narrow."]}, "run_times": {"this_property": ["Our DFT code, r²SCAN single point with Bader charges (40 atoms, 90 k-points, spin-polarised): 62 s on 16 vCPUs (AMD EPYC)."]}}